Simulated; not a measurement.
{"material": "amorphous SiO₂/largely crystalline HfO₂ with an oxide layer of 75% Al and 25% Eu", "family": "dipole layers between amorphous silica and largely crystalline hafnia", "design": {"dopant": "Eu", "codopant": "Al", "share": 75}, "added_cations_1e14_per_cm2": {"Al": 5.44, "Eu": 1.81}, "method": "Learned potentials made this structure. NEP89 quenched the two films, and PET-MAD relaxed them, and then, with every mass set to 25 u, melted the middle of the stack at 5000 K, held it at 3200 K for 4.5 ps, cooled it to 1400 K in 9 ps and then to 100 K, and relaxed it. r²SCAN in VASP at 420 eV (PAW, Γ point, dipole correction) then relaxed it for up to 12 steps, towards 0.12 eV/Å. Atoms tagged 0 stayed where the potentials put them, and those tagged 2 moved as one body. A threshold shift is the vacuum step of a blank, which is the same stack with a layer of HfO₂, less this stack's. The learned potential is poor for open 4f shells, so it melted Y in place of Eu, and only the DFT relaxation tells the two apart. There Eu is trivalent, with its 4f electrons held in the core, so their levels are left out of the gap. Our DFT code has no PAW file of Eu, Gd or Yb with 4f in the core, so VASP calculated these cells. The undoped ones are our DFT code's.", "check_against_measurements": "This method missed its check: for six elements, differences between mean shifts were 0.32 V off, where 0.25 was allowed and predicting no change gives 0.44. That supports a large change's direction, and not its size. The other quantities are unchecked. Measured with Al alone, in other stacks: +40 mV for each 10¹⁴/cm² (Suarez-Segovia et al., IEEE Electron Device Letters), and +0.12 V for 0.56 nm of its oxide (Zheng et al., IEEE Transactions on Electron Devices, 2022). No measured shift was compared for Eu.", "limits": "There is no silicon channel, gate metal or fixed charge, and the layer was put at the interface by hand. The potentials have no explicit long-range electrostatics. PET-MAD's energies favour large dipoles more than r²SCAN's do, so it probably exaggerates differences between layers. The slab's free faces can set its gap. The melt's height is fixed by an assumed volume for each oxide, which the added thickness mostly repeats.", "note": "This is one small glass. Its step scatters from glass to glass by 0.6 to 1.2 V, depending on the layer, so only the mean of many is a prediction. A state's shares are of its weight inside VASP's PAW spheres, and another division would give other shares.", "zero_of_the_shifts": "The blank only adds HfO₂ to HfO₂, which should shift nothing, yet its vacuum step lies 0.26 ± 0.05 V from that of the stack with no layer, for an unknown cause. So the zero of these shifts is unsure by about that much, and those from the blank were mostly more negative than the measured ones.", "threshold_shift_of_all_cells_V": {"mean": 0.061, "standard_error": 0.088, "cells": 125, "mean_from_the_stack_with_no_layer": 0.329}, "r2SCAN": {"vacuum_step_hafnia_less_silica_eV": -1.468, "slab_gap_eV": 4.353, "highest_filled_state_shares": {"O": 0.92, "Si": 0.0, "Hf": 0.08, "Eu": 0.0, "Al": 0.0}, "lowest_empty_state_shares": {"O": 0.15, "Si": 0.0, "Hf": 0.8, "Eu": 0.05, "Al": 0.0}, "threshold_shift_V": -0.535, "largest_force_left_eV_per_angstrom": 0.155, "dopants": {"Al": {"effective_coordination_number": 4.23, "oxygen_bond_angstrom": 1.796, "share_of_its_oxygens_on_Si": 0.5, "share_of_its_oxygens_on_Hf": 0.59}, "Eu": {"effective_coordination_number": 5.45, "oxygen_bond_angstrom": 2.33, "share_of_its_oxygens_on_Si": 0.45, "share_of_its_oxygens_on_Hf": 0.45}}, "Si_O_Si_bridges": 42, "oxygens_on_one_Si": 13, "O_O_bonds": 0}, "structure_from_the_learned_potentials": {"cell_angstrom": [10.5, 10.5, 29.0], "elements": "O O Si O Si Si Si O O O O Si O O O O O O O Si O Si O Si O Si Si O O Si O Si O O O O O Si O O Si O Si Si O O Si O O O O Si Si O O O Si O Si O O O O O O O O Si O Si Si O Hf O O Hf O Hf O O Hf O Hf O O O O O Hf Hf O O Hf O O O O Hf O O Hf O O O O O O O Hf Hf O O O O Hf O Hf O Hf Hf O O Hf Hf Hf O O Hf O O Hf O Hf O O O O Hf O Hf O O O O O Eu Al O Al O O O Eu O O O O O Al Al Al Al O O", "tags": "01110001101101101001010101101101101111000100010111111011000110001001110122111111122221211221121121211211112212212122222112221121222221112211212111111111111111111111", "positions_angstrom": [[1.367, 3.552, 9.087], [9.89, 4.539, 13.355], [5.307, 4.546, 10.274], [3.771, 4.45, 10.83], [2.68, 0.043, 7.292], [1.785, 3.06, 7.591], [7.221, 2.867, 5.976], [3.417, 1.253, 12.902], [7.857, 7.821, 10.597], [1.906, 1.447, 7.524], [6.624, 9.848, 11.762], [3.36, 8.022, 12.277], [5.672, 4.278, 8.679], [2.226, 8.734, 13.228], [4.769, 8.069, 13.133], [3.459, 10.0, 8.638], [2.221, 4.351, 13.276], [0.466, 3.497, 6.666], [2.461, 7.602, 8.617], [1.813, 1.236, 12.538], [6.526, 1.433, 5.574], [1.058, 8.115, 14.226], [8.234, 2.994, 7.328], [7.68, 9.442, 10.61], [9.153, 5.465, 6.598], [7.552, 6.268, 10.37], [6.745, 3.378, 12.734], [6.089, 9.77, 6.808], [9.114, 10.074, 11.002], [4.518, 1.553, 14.048], [8.081, 5.749, 8.916], [0.092, 10.403, 10.449], [10.051, 3.86, 10.711], [5.876, 3.805, 6.188], [9.767, 1.855, 15.87], [1.183, 0.014, 11.662], [5.95, 6.024, 10.508], [0.647, 2.781, 10.28], [10.291, 7.312, 7.911], [7.688, 7.738, 7.386], [4.943, 3.433, 7.499], [1.608, 7.912, 15.732], [8.811, 6.591, 7.719], [9.366, 3.856, 6.446], [3.839, 0.305, 6.144], [3.688, 8.62, 10.796], [5.399, 0.698, 6.541], [0.027, 1.377, 9.77], [8.239, 5.442, 11.575], [6.865, 8.785, 14.586], [1.062, 1.346, 13.957], [1.35, 5.178, 14.393], [9.162, 4.162, 11.983], [5.242, 8.067, 8.598], [6.096, 3.547, 11.269], [0.143, 4.962, 15.538], [3.756, 8.474, 9.17], [8.5, 3.417, 5.056], [6.584, 8.789, 7.976], [5.906, 2.279, 13.567], [10.11, 8.816, 14.254], [1.533, 9.385, 6.995], [3.312, 3.668, 7.289], [7.314, 9.8, 9.025], [4.112, 2.51, 15.289], [0.505, 9.265, 9.388], [5.182, 1.82, 7.731], [0.791, 1.405, 15.553], [8.23, 2.865, 12.323], [3.418, 5.034, 12.343], [1.046, 8.33, 8.174], [1.604, 2.496, 11.548], [8.482, 9.575, 22.41], [4.984, 0.51, 23.937], [10.297, 6.423, 18.051], [1.547, 10.166, 18.27], [1.491, 9.268, 20.309], [5.122, 5.363, 18.345], [8.556, 9.31, 20.231], [4.812, 9.276, 20.234], [10.156, 2.668, 19.808], [10.229, 5.443, 22.128], [1.477, 4.324, 22.414], [3.232, 0.187, 22.125], [3.23, 5.434, 22.119], [2.405, 8.322, 18.141], [10.232, 0.192, 22.117], [4.542, 10.045, 17.314], [1.641, 6.636, 17.194], [6.732, 6.91, 23.51], [1.48, 0.509, 23.938], [2.499, 5.223, 15.692], [6.265, 10.066, 16.377], [1.477, 2.951, 23.888], [3.816, 3.528, 17.861], [5.363, 5.269, 16.26], [4.976, 2.952, 23.892], [8.546, 5.36, 18.493], [3.229, 2.908, 21.932], [6.752, 9.567, 18.463], [6.764, 2.772, 19.865], [8.479, 5.762, 23.944], [3.214, 6.033, 18.308], [1.533, 3.433, 20.135], [5.057, 6.787, 19.884], [6.837, 1.343, 16.74], [10.23, 8.166, 21.931], [6.73, 8.164, 21.927], [6.758, 7.968, 19.747], [10.231, 6.913, 23.516], [4.981, 5.761, 23.933], [4.959, 4.086, 20.213], [10.232, 2.916, 21.93], [8.514, 4.093, 20.253], [3.232, 6.907, 23.506], [3.231, 8.16, 21.923], [10.232, 1.659, 23.512], [6.732, 0.191, 22.12], [6.732, 1.657, 23.515], [3.382, 2.751, 19.707], [6.772, 3.966, 18.253], [8.482, 0.509, 23.938], [1.481, 9.574, 22.409], [3.231, 1.657, 23.516], [10.353, 7.774, 19.875], [8.274, 1.546, 19.542], [8.48, 8.204, 23.883], [3.12, 7.595, 19.904], [4.98, 8.202, 23.881], [8.483, 2.951, 23.885], [4.98, 4.319, 22.413], [6.732, 5.439, 22.122], [8.481, 4.326, 22.415], [0.077, 1.009, 18.807], [8.458, 4.302, 16.267], [8.534, 6.766, 19.985], [1.483, 8.203, 23.882], [4.982, 9.573, 22.409], [5.257, 1.535, 19.659], [8.733, 10.321, 18.427], [1.483, 5.762, 23.939], [1.392, 0.167, 16.345], [6.726, 2.912, 21.934], [1.437, 6.626, 20.249], [2.974, 0.861, 19.097], [6.489, 3.322, 16.028], [4.668, 0.017, 18.985], [10.283, 9.043, 18.286], [8.905, 5.137, 14.727], [0.929, 6.574, 13.725], [8.249, 6.725, 14.932], [8.333, 9.473, 16.526], [5.953, 6.372, 14.457], [6.868, 6.582, 18.146], [1.473, 2.801, 16.213], [4.748, 5.071, 13.231], [7.15, 4.462, 13.972], [2.899, 6.521, 12.005], [10.112, 3.477, 16.486], [3.074, 3.575, 16.256], [5.889, 9.434, 13.268], [8.61, 8.456, 15.092], [10.006, 3.79, 18.198], [5.144, 0.095, 14.45]]}, "structure_after_r2SCAN": {"cell_angstrom": [10.5, 10.5, 29.0], "elements": "O O Si O Si Si Si O O O O Si O O O O O O O Si O Si O Si O Si Si O O Si O Si O O O O O Si O O Si O Si Si O O Si O O O O Si Si O O O Si O Si O O O O O O O O Si O Si Si O Hf O O Hf O Hf O O Hf O Hf O O O O O Hf Hf O O Hf O O O O Hf O O Hf O O O O O O O Hf Hf O O O O Hf O Hf O Hf Hf O O Hf Hf Hf O O Hf O O Hf O Hf O O O O Hf O Hf O O O O O Eu Al O Al O O O Eu O O O O O Al Al Al Al O O", "tags": "01110001101101101001010101101101101111000100010111111011000110001001110122111111122221211221121121211211112212212122222112221121222221112211212111111111111111111111", "positions_angstrom": [[1.367, 3.552, 9.087], [9.972, 4.343, 13.442], [5.364, 4.494, 10.27], [3.812, 4.358, 10.726], [2.68, 0.043, 7.292], [1.785, 3.06, 7.591], [7.221, 2.867, 5.976], [3.609, 0.932, 12.698], [7.92, 7.781, 10.602], [1.906, 1.447, 7.524], [6.581, 9.743, 11.712], [3.336, 7.896, 12.221], [5.672, 4.278, 8.679], [2.204, 8.574, 13.184], [4.732, 7.892, 13.091], [3.459, 10.0, 8.638], [2.119, 4.215, 13.03], [0.466, 3.497, 6.666], [2.461, 7.602, 8.617], [2.004, 1.056, 12.394], [6.526, 1.433, 5.574], [0.949, 7.95, 14.062], [8.234, 2.994, 7.328], [7.686, 9.4, 10.594], [9.153, 5.465, 6.598], [7.634, 6.222, 10.407], [6.834, 3.209, 12.636], [6.089, 9.77, 6.808], [9.093, 10.064, 11.006], [4.618, 1.334, 13.891], [8.081, 5.749, 8.916], [0.072, 10.374, 10.454], [10.347, 3.829, 10.89], [5.876, 3.805, 6.188], [9.918, 1.762, 15.602], [1.197, -0.12, 11.626], [6.042, 5.942, 10.599], [0.793, 2.7, 10.29], [10.291, 7.312, 7.911], [7.688, 7.738, 7.386], [4.943, 3.433, 7.499], [1.322, 7.718, 15.619], [8.811, 6.591, 7.719], [9.366, 3.856, 6.446], [3.839, 0.305, 6.144], [3.687, 8.592, 10.792], [5.399, 0.698, 6.541], [0.012, 1.369, 9.815], [8.412, 5.388, 11.564], [6.851, 8.54, 14.472], [1.31, 1.302, 13.808], [1.222, 5.008, 14.168], [9.279, 4.083, 11.998], [5.242, 8.067, 8.598], [6.16, 3.441, 11.202], [0.172, 4.925, 15.537], [3.756, 8.474, 9.17], [8.5, 3.417, 5.056], [6.584, 8.789, 7.976], [6.03, 2.05, 13.421], [10.014, 8.67, 13.96], [1.533, 9.385, 6.995], [3.312, 3.668, 7.289], [7.314, 9.8, 9.025], [4.14, 2.298, 15.073], [0.505, 9.265, 9.388], [5.182, 1.82, 7.731], [0.971, 1.336, 15.386], [8.34, 2.773, 12.219], [3.37, 4.908, 12.219], [1.046, 8.33, 8.174], [1.928, 2.275, 11.34], [8.454, 9.043, 22.182], [4.956, -0.021, 23.709], [10.222, 6.033, 17.906], [1.497, 9.745, 17.984], [1.458, 8.778, 20.085], [5.019, 4.881, 18.266], [8.534, 8.829, 20.039], [4.822, 8.802, 20.008], [10.13, 2.219, 19.601], [10.202, 4.911, 21.9], [1.45, 3.792, 22.186], [3.204, -0.345, 21.897], [3.203, 4.902, 21.891], [2.396, 7.929, 17.912], [10.204, -0.34, 21.889], [4.563, 9.616, 17.134], [1.536, 6.297, 16.947], [6.704, 6.378, 23.282], [1.452, -0.023, 23.71], [2.498, 5.132, 15.371], [6.293, 9.741, 16.26], [1.45, 2.419, 23.66], [3.768, 3.119, 17.732], [5.062, 4.678, 16.117], [4.949, 2.421, 23.664], [8.49, 4.923, 18.342], [3.202, 2.377, 21.704], [6.81, 8.998, 18.197], [6.732, 2.275, 19.645], [8.451, 5.231, 23.716], [3.151, 5.628, 18.025], [1.502, 2.963, 19.961], [4.976, 6.312, 19.721], [6.856, 0.983, 16.807], [10.203, 7.634, 21.703], [6.703, 7.632, 21.699], [6.69, 7.487, 19.529], [10.204, 6.381, 23.288], [4.954, 5.229, 23.705], [4.928, 3.592, 20.028], [10.204, 2.384, 21.702], [8.466, 3.606, 20.056], [3.204, 6.376, 23.278], [3.204, 7.628, 21.695], [10.205, 1.127, 23.284], [6.705, -0.34, 21.892], [6.704, 1.125, 23.287], [3.336, 2.266, 19.497], [6.733, 3.546, 18.093], [8.455, -0.022, 23.71], [1.453, 9.042, 22.181], [3.204, 1.126, 23.288], [10.297, 7.329, 19.651], [8.269, 1.083, 19.404], [8.453, 7.673, 23.655], [3.036, 7.139, 19.675], [4.953, 7.67, 23.653], [8.456, 2.419, 23.657], [4.953, 3.788, 22.185], [6.704, 4.907, 21.894], [8.454, 3.794, 22.187], [0.055, 0.586, 18.578], [8.492, 4.052, 16.187], [8.452, 6.318, 19.788], [1.456, 7.671, 23.654], [4.955, 9.042, 22.181], [5.207, 1.064, 19.453], [8.719, 9.896, 18.285], [1.456, 5.23, 23.711], [1.499, 0.052, 16.168], [6.698, 2.38, 21.706], [1.385, 6.164, 20.002], [2.906, 0.376, 18.916], [6.555, 2.907, 15.894], [4.562, -0.436, 18.811], [10.262, 8.628, 18.075], [8.89, 4.985, 14.737], [0.834, 6.428, 13.508], [8.232, 6.547, 14.894], [8.401, 9.31, 16.31], [5.825, 6.134, 14.484], [6.757, 6.096, 17.936], [1.6, 2.758, 16.037], [4.678, 4.897, 13.145], [7.182, 4.295, 13.879], [2.899, 6.408, 11.865], [10.256, 3.315, 16.355], [3.305, 3.578, 16.029], [5.875, 9.231, 13.189], [8.605, 8.272, 14.909], [10.004, 3.42, 18.066], [5.238, -0.087, 14.388]]}, "run_times": ["melt and quench of 2 cells with the learned potential PET-MAD, 64 runs (164 atoms): 3,118 to 6,490 s each on 4 vCPUs (AMD EPYC).", "r²SCAN relaxation in VASP, 128 runs (164 atoms): 824 to 10,440 s each on 16 vCPUs (AMD EPYC, Intel Xeon).", "HSE06 single point in VASP, 4 runs (164 atoms): 1,146 to 2,116 s each on 16 vCPUs (AMD EPYC)."]}